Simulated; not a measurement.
{"formula": "TlBiTe2", "space_group": "R-3m", "property": "doping limits", "method": {"name": "r²SCAN+rVV10 supercells of the charged native defects, at one k-point, corrected for their size, and set against HSE06's band edges", "program": "VASP 6.6.1, with our DFT code for the band edges and the permittivity, and pydefect 0.10.1 for the correction", "known_error": "Where two crystals' limits differed by 0.75 eV or more, the one with the lower value had reached the higher measured carrier density in 26 of 26 p-type pairs, mostly against three oxides, and 36 of 47 n-type ones, and in wide gaps the limits can be too hopeful by 0.7 eV or more."}, "notes": ["The limits are from vacancies of Tl, Bi and Te; interstitial Tl, Bi and Te; the antisites Te on Tl, Te on Bi, Tl on Te, Bi on Tl, Tl on Bi and Bi on Te. Net charges are in brackets, with any spin. With its electrons paired, each is taken at its usual charges, or, if it has none, at growing charges of both signs, up to one that is too great for it, and beyond 4 only as far as its ions' full charges lead. Unpaired electrons are tried where one of those states has a level for them. A listed state needn't be the defect's stable one anywhere in the gap, and at a high charge may include carriers that the host traps beside it. The supercell has 48 atoms, and its images lie 12.2 Å apart. There, at one mean-value k-point, away from Γ, VASP relaxed 45 defect structures with PBEsol, and then, with r²SCAN+rVV10, each defect's best at each charge that it held. A relaxation stops, often at its first step in the second functional, once it is predicted to gain under 4 meV more in the first or 8 meV in the second, and that gain is counted. One that runs out of steps may have up to 50 meV left. The size correction (after Kumagai and Oba) uses a static permittivity of 65 to 114 by axis.", "A limit is the Fermi level at which the first of these native defects costs nothing, and says nothing of whether a dopant dissolves or is shallow.", "The remaining notes are on the crystal's structure and ground state.", "Without spin–orbit coupling, the gap in r²SCAN+rVV10 of a compound of Pb, Bi or Po can be far wider than the real one, as it is in PbTe and Bi₂Te₃.", "With spin–orbit coupling a gap in r²SCAN+rVV10 is usually too narrow, so it needn't be nearer the real one than the gap without."], "values": {"host_band_gap_eV": 0.67, "p_type_limit_above_valence_band_eV": -0.22, "n_type_limit_below_conduction_band_eV": -0.02, "growth_for_these_limits": "the best for each doping"}, "structure": {"cell": {"a": 4.522, "c": 23.504}, "sites": [["Tl", "3a", 0, 0, 0], ["Bi", "3b", 0, 0, 0.5], ["Te", "6c", 0, 0, 0.242]], "relaxed_in": "r²SCAN+rVV10", "starting_structure": "a calculated one from the Materials Project"}, "ground_state": {"method": "r²SCAN+rVV10", "program": "our DFT code", "energy_above_hull_meV_per_atom": 0, "magnetic_order": "none"}, "notes_on_the_results": {"notes": ["Aligned by the mean electrostatic potential, HSE06's valence-band top lies 0.10 eV below r²SCAN+rVV10's, and its conduction-band bottom 0.02 eV above r²SCAN+rVV10's, whose gap is 0.55 eV with the supercell's settings. Spin–orbit coupling is left out, and may narrow that gap by up to about 1 eV. The chemical potentials are bounded by the crystal's competing phases, calculated in our DFT code with r²SCAN+rVV10 at 0 K. Any lower form of its own formula is ignored.", "p-type limit: −0.22 eV, counted from the valence-band top into the gap, and so inside the band. Only with the Fermi level there would Te on Bi (+) and Bi on Tl (2+) cost nothing. By HSE06's edges that is too near the edge to tell whether p-type doping is hindered. This is in the growth that favours p-type doping most, with chemical potentials, counted from the elements at 0 K, of −0.51 eV for Tl, −0.73 eV for Bi and −0.07 eV for Te, in equilibrium with solid Tl₉BiTe₆ from the Materials Project.", "In that growth, with the Fermi level at the valence-band top, the formation energies, in the order in which the donors would pin it, are 0.22 eV for Te on Bi (+), 0.44 eV for Bi on Tl (2+), 1.29 eV for Te on Tl (3+), 1.36 eV for Tl on Te (3+), 0.99 eV for the Te vacancy (2+), 1.70 eV for interstitial Tl (3+), 1.72 eV for interstitial Bi (3+), 1.17 eV for Te on Tl (2+, spin 1/2), 1.46 eV for interstitial Tl (2+, spin 1/2), 1.86 eV for Tl on Te (2+, spin 1/2), 2.03 eV for interstitial Bi (2+, spin 1/2), 1.05 eV for Te on Tl (+), 1.21 eV for interstitial Tl (+) and 2.10 eV for Tl on Te (+). Where a defect costs more at a greater charge, by these energies it never takes that charge with the Fermi level in the gap. Te on Bi (+) has 6 Te at 3.04 to 3.09 Å, where Bi had 6 Te at 3.15 Å.", "n-type limit: −0.02 eV, counted from the conduction-band bottom into the gap, and so inside the band. Only with the Fermi level there would the Tl vacancy (−) and Tl on Bi (2−) cost nothing. By HSE06's edges that is too near the edge to tell whether n-type doping is hindered. This is in the growth that favours n-type doping most, with chemical potentials, counted from the elements at 0 K, of −0.37 eV for Tl, 0.00 eV for Bi and −0.51 eV for Te, in equilibrium with elemental Bi.", "In that growth, with the Fermi level at the conduction-band bottom, the formation energies, in the order in which the acceptors would pin it, are 0.02 eV for the Tl vacancy (−), 0.05 eV for Tl on Bi (2−), 0.34 eV for the Bi vacancy (3−), 0.21 eV for Bi on Te (−), 1.60 eV for Tl on Te (3−), 0.66 eV for Tl on Bi (−, spin 1/2), 1.60 eV for the Te vacancy (2−), 1.71 eV for Tl on Te (2−, spin 1/2), 2.54 eV for interstitial Te (2−), 1.55 eV for the Te vacancy (−, spin 1/2), 1.77 eV for Tl on Te (−) and 2.28 eV for interstitial Te (−, spin 1/2). Where a defect costs more at a greater charge, by these energies it never takes that charge with the Fermi level in the gap. Around the Tl vacancy (−), its 6 nearest Te (at first 3.38 Å away) move about 0.05 Å inwards.", "Interstitial Bi (5+), interstitial Bi (4+), Bi on Tl (4+) and Bi on Tl (3+) are left out, since each doesn't hold that charge here, and takes electrons from the valence band or from distant atoms. Whether a defect holds a charge was tested only in PBEsol or r²SCAN, so a state that is left out might be held with the Fermi level between r²SCAN's band edge and HSE06's. The p-type limit lies beyond r²SCAN's own band edge, so such a state could pin the Fermi level sooner. A hole or an electron in a wide orbital that is made of a band's own states is taken to move with that band's edge from r²SCAN to HSE06. The formation energies above include that change, which is 0.19 eV for interstitial Tl (3+), 0.10 eV for interstitial Tl (2+, spin 1/2), 0.19 eV for Te on Tl (3+), 0.10 eV for Te on Tl (2+, spin 1/2), 0.04 eV for the Te vacancy (2−), 0.02 eV for the Te vacancy (−, spin 1/2), 0.02 eV for interstitial Te (−, spin 1/2) and 0.10 eV for Tl on Bi (−, spin 1/2)."]}, "run_times": {"this_property": ["Our DFT code, r²SCAN single point, 2 runs (4 atoms): 7 s (64 k-points) and 10 s (256 k-points) on 4 vCPUs (AMD EPYC).", "Our DFT code, r²SCAN single point with band energies, 3 runs (4 atoms, 196 k-points): from 5 s (bands at 11 k-points) to 15 s (bands at 98 k-points) on 4 vCPUs (AMD EPYC), summing to 27 s.", "Our DFT code, HSE06 single point with band energies (4 atoms, 108 k-points, bands at 2 k-points): 33 s on 16 vCPUs (AMD EPYC).", "Our DFT code, r²SCAN single point with band energies (4 atoms, 196 k-points, bands at 4 k-points): 8 s on 4 vCPUs (Intel Xeon 6975P-C).", "Our DFT code, r²SCAN DFPT Γ-point phonons, permittivity and Born charges with their ground state (4 atoms, 256 k-points, further k-points of its own for the field's response): 3.3 min on 4 vCPUs (Intel Xeon Platinum 8175M).", "pydefect, finite-size charge corrections, 73 runs: 2 to 4 s each on 4 vCPUs (AMD EPYC), summing to 3.0 min.", "Its runs, timed or not, include those on the perfect crystal, and any on an element, but not those behind its hull of competing phases."]}}